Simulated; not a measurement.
{"formula": "TiPtGa2", "space_group": "Cmcm", "property": "relaxed structure and formation energy", "method": {"name": "r²SCAN", "program": "dft", "known_error": "On alloys and other crystals with few anions or none in our tests, it missed measured formation enthalpies by 0.05 eV per atom and volumes by 1.5% on average. Its competing phases and elements may have used any of our builds. Put on one zero, their energies agreed within 0.13 meV per atom in nine of ten, but about one magnetic run in fifty ended in another state."}, "notes": ["A learned potential took the relaxation's first steps, and DFT finished it. No distortion of lower symmetry was looked for, except any that an order of spins or orbitals brings, so the crystal may be unstable against one.", "The values with spin–orbit coupling rest on a further run, with no atom moved and the spins started along c. All the others leave it out.", "The hull is built from a list of measured and predicted phases of these elements, in the same method. Most of those were relaxed by a learned potential and then loosely by DFT, which in a few left the potential's cell as it was.", "In our tests the cohesive energies of 22 transition metals missed by 0.4 eV per atom on average, and a compound carries its elements' errors in proportion.", "The states at the Fermi level are averaged over about 0.1 eV.", "The formation energy is relative to ω-Ti (lower in r²SCAN than its usual form), fcc Pt and α-Ga.", "Our list of phases has no other structure of this formula, so none was compared."], "caution": "Some of these results are doubtful; see the notes after them.", "values": {"formation_energy_eV_per_atom": -0.665, "energy_above_hull_meV_per_atom": 68, "cohesive_energy_eV_per_atom": 4.68, "band_gap_eV": 0.0, "states_at_fermi_level_per_eV_per_atom": 0.4, "unenhanced_sommerfeld_coefficient_mJ_per_K2_per_mol_of_atoms": 0.95, "density_g_per_cm3": 10.01, "volume_Å3_per_atom": 15.85, "magnetic_order": "ferromagnetic", "kind_of_order_is_decided_in_this_method": false, "net_moment_μB_per_formula_unit": 0.49, "formation_energy_with_spin_orbit_eV_per_atom": -0.657, "band_gap_with_spin_orbit_eV": 0.0, "states_at_fermi_level_with_spin_orbit_per_eV_per_atom": 0.4, "dimensions_of_bonding": 3, "is_polar": false, "nearest_neighbours_Å": {"Ga–Ga": 2.49, "Pt–Ga": 2.51, "Ti–Pt": 2.72}, "neighbours": {"Ti": "3 Pt (1 at 2.72 and 2 at 2.96 Å) and 10 Ga (4 at 2.80, 2 at 3.13 and 4 at 3.17 Å)", "Pt": "6 Ga (2 at 2.51 and 4 at 2.55 Å) and 3 Ti (1 at 2.72 and 2 at 2.96 Å)", "Ga": "2 Ga at 2.49 and 2.65 Å, 3 Pt (1 at 2.51 and 2 at 2.55 Å) and 5 Ti (2 at 2.80, 1 at 3.13 and 2 at 3.17 Å)"}, "shortest_distances_of_other_pairs_Å": {"Ti–Ti": 3.55, "Pt–Pt": 3.91}, "lowest_mixture_of_other_formulas": [{"formula": "TiPtGa", "space_group": "P-62c", "share_of_atoms": 0.5, "formation_energy_eV_per_atom": -0.909, "structure_is_by_analogy": true}, {"formula": "PtGa2", "space_group": "Fm-3m", "share_of_atoms": 0.25, "formation_energy_eV_per_atom": -0.63, "structure_is_from": "the Materials Project"}, {"formula": "TiGa2", "space_group": "I4_1/amd", "share_of_atoms": 0.25, "formation_energy_eV_per_atom": -0.483, "structure_is_from": "the Materials Project"}], "energy_above_that_mixture_meV_per_atom": 68}, "structure": {"cell": {"a": 4.121, "b": 9.682, "c": 6.356}, "sites": [["Ti", "4c", 0, 0.0816, 0.25], ["Pt", "4c", 0, 0.8005, 0.25], ["Ga", "8f", 0, 0.3744, 0.0413]], "relaxed_in": "r²SCAN", "before_relaxation": {"source": "a calculated one from the Alexandria database", "space_group": "Cmcm", "cell": {"a": 4.138, "b": 9.783, "c": 6.395}, "sites": [["Ti", "4c", 0, 0.0775, 0.25], ["Pt", "4c", 0, 0.7964, 0.25], ["Ga", "8f", 0, 0.3756, 0.0426]]}}, "notes_on_the_results": {"notes": ["The magnetic order is undecided, since the lowest states are too close to rank with confidence. DFT often gives a metal weak moments that the real one lacks, so this one's may not be real."]}, "run_times": {"relaxation_and_ground_state": ["The learned potential PET-MAD, first guess at the structure, which DFT may not use (8 atoms): 11 s on 4 vCPUs (Intel Xeon).", "r²SCAN single point, 6 runs (8 atoms): from 6 s (72 k-points, spin-polarised) to 13 s (320 k-points, spin-polarised, light settings) on 4 vCPUs (AMD EPYC), summing to 61 s.", "r²SCAN single point, 11 runs (spin-polarised): from 11 s (16 atoms, 160 k-points, light settings) to 66 s (16 atoms, 384 k-points) on 16 vCPUs, summing to 4.0 min.", "r²SCAN relaxation, 7 runs (spin-polarised): from 15 s (16 atoms, 160 k-points, 5 steps) to 79 s (16 atoms, 384 k-points, 5 steps) on 16 vCPUs, summing to 4.5 min.", "r²SCAN single point (8 atoms, 240 k-points, spin-polarised, light settings): 60 s on 4 vCPUs (AMD EPYC).", "r²SCAN single point with band energies (8 atoms, 768 k-points, bands at 330 k-points, spin-polarised): 24 s on 16 vCPUs (Intel Xeon).", "r²SCAN single point with density of states (8 atoms, 162 k-points, 1,296-point k-mesh for the density of states, spin-polarised): 9 s on 16 vCPUs (AMD EPYC).", "r²SCAN+SOC single point with density of states (8 atoms, 162 k-points, 1,296-point k-mesh for the density of states): 48 s on 16 vCPUs (Intel Xeon).", "Together these used 2.8 vCPU-hours."]}}